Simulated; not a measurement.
{"formula": "Cs2Ni3InF12", "space_group": "R-3m", "property": "relaxed structure and formation energy", "method": {"name": "r²SCAN+U (U = 2.4 eV on Ni)", "program": "dft", "known_error": "On oxides and halides with a U in our tests, it missed measured formation enthalpies by 0.03 eV per atom and volumes by 1% on average. Its competing phases and elements may have used any of our builds. Put on one zero, their energies agreed within 0.13 meV per atom in nine of ten, but about one magnetic run in fifty ended in another state."}, "notes": ["A learned potential took the relaxation's first steps, and DFT finished it. No distortion of lower symmetry was looked for, except any that an order of spins or orbitals brings, so the crystal may be unstable against one.", "The hull is built from a list of measured and predicted phases of these elements, in the same method. Most of those were relaxed by a learned potential and then loosely by DFT, which in a few left the potential's cell as it was.", "The energies of the metals with a U, and of O₂, F₂ and Cl₂, each have a shift that is fitted to measured formation enthalpies.", "In our tests on fluorides of Cr and Co, the method favoured the metal's higher valence by about 0.2 eV per metal atom, which bears on the energy above the hull.", "A label such as F1 counts that element's sites, in the structure's order.", "The formation energy is relative to bcc Cs, Ni's fitted energy, tetragonal In and F₂'s fitted energy.", "Our list of phases has no other structure of this formula, so none was compared.", "r²SCAN+U can choose the wrong magnetic order, or give one to a crystal that really has none."], "caution": "Some of these results are doubtful; see the notes after them.", "values": {"formation_energy_eV_per_atom": -2.564, "energy_above_hull_meV_per_atom": 0, "band_gap_eV": 0.0, "states_at_fermi_level_per_eV_per_atom": 0.018, "unenhanced_sommerfeld_coefficient_mJ_per_K2_per_mol_of_atoms": 0.04, "density_g_per_cm3": 4.64, "volume_Å3_per_atom": 15.61, "magnetic_order": "antiferromagnetic", "kind_of_order_is_decided_in_this_method": false, "net_moment_μB_per_formula_unit": 0.0, "dimensions_of_bonding": 3, "is_polar": false, "nearest_neighbours_Å": {"Ni–F": 1.92, "In–F": 2.08, "Cs–F": 3.17}, "neighbours": {"Cs": "15 F at 3.17 to 3.64 Å [3 more F at 4.12 Å]", "Ni": "6 F (4 at 1.92 and 2 at 2.01 Å) [NiF₆ octahedron, angles 86 to 94°]", "In": "6 F at 2.08 Å [InF₆ octahedron, angles 86 to 94°]", "F1": "2 Ni at 1.92 Å (142° apart) and 2 Cs at 3.17 and 3.52 Å", "F2": "1 Ni at 2.01 Å, 1 In at 2.08 Å (Ni–F–In 132°) and 3 Cs (1 at 3.19 and 2 at 3.64 Å)"}, "shortest_distances_of_other_pairs_Å": {"Ni–Ni": 3.62, "Ni–In": 3.74}, "lowest_mixture_of_other_formulas": [{"formula": "CsNi2F6", "space_group": "Fd-3m", "share_of_atoms": 0.5, "formation_energy_eV_per_atom": -2.367, "structure_is_from": "the Materials Project"}, {"formula": "CsNiInF6", "space_group": "Imma", "share_of_atoms": 0.5, "formation_energy_eV_per_atom": -2.748, "structure_is_from": "Alexandria"}], "energy_above_that_mixture_meV_per_atom": -7}, "structure": {"cell": {"a": 7.237, "c": 18.59}, "sites": [["Cs", "6c", 0, 0, 0.3852], ["Ni", "9d", 0.5, 0, 0.5], ["In", "3a", 0, 0, 0], ["F", "18h", 0.1286, 0.8714, 0.1813], ["F", "18h", 0.1399, 0.8601, 0.94]], "relaxed_in": "r²SCAN+U (U = 2.4 eV on Ni)", "before_relaxation": {"source": "a calculated one from the Alexandria database", "space_group": "R-3m", "cell": {"a": 7.337, "c": 18.789}, "sites": [["Cs", "6c", 0, 0, 0.3839], ["Ni", "9d", 0.5, 0, 0.5], ["In", "3a", 0, 0, 0], ["F", "18h", 0.129, 0.871, 0.1815], ["F", "18h", 0.1403, 0.8597, 0.9402]]}}, "notes_on_the_results": {"notes": ["The states at the Fermi level are averaged over about 0.1 eV. The mesh of k-points doesn't resolve so few, so they and the Sommerfeld coefficient are only rough.", "Through its 6 F, Ni shares corners with 4 Ni (Ni–F–Ni 142°) and 2 In. Through its 6 F, In shares corners with 6 Ni. That count leaves out Cs.", "The relaxed crystal is itself among the listed phases, one from Alexandria.", "The magnetic order is undecided, since the lowest states are too close to rank with confidence.", "Occupations of the d shells' natural orbitals, out of 1 for each spin, with U = 2.4 eV on Ni: Ni, majority 1.00 × 3, 0.99, 0.85 and minority 1.00 × 3, 0.14, 0.12.", "The electrons with a U may settle in several states, and this is the lowest that a search found in this cell.", "Any gap is under 0.05 eV, as the valence and conduction bands touch or nearly do. They are at most 0.01 eV apart.", "The crystal comes out as a metal with its U, which suits insulators: a U favours moments, and an order of charges or orbitals that would open a gap can be missed."]}, "run_times": {"relaxation_and_ground_state": ["The learned potential PET-OMat, first guess at the structure, which DFT may not use (18 atoms): 8 s on 4 vCPUs (AMD EPYC).", "r²SCAN+U single point, 6 runs: from 12 s (18 atoms, 4×4×4 k-mesh, light settings) to 24 s (36 atoms, 16 k-points, spin-polarised, light settings) on 4 vCPUs (Intel Xeon), summing to 2.0 min.", "r²SCAN+U single point, 11 runs (spin-polarised): from 7 s (18 atoms, 5×5×5 k-mesh) to 50 s (72 atoms, 16 k-points, light settings) on 16 vCPUs, summing to 4.6 min.", "r²SCAN+U search for the lowest filling of the orbitals, 2 runs (spin-polarised, light settings): 32 s (36 atoms, 4 k-points) and 40 s (18 atoms, 2×2×2 k-mesh) on 4 vCPUs (Intel Xeon).", "r²SCAN+U relaxation (18 atoms, 4×4×4 k-mesh, spin-polarised, 5 steps): 17 s on 16 vCPUs (Intel Xeon).", "r²SCAN+U single point with band energies, 4 runs (36 atoms, 75 k-points, spin-polarised): from 27 s (bands at 5 k-points) to 65 s (bands at 47 k-points) on 16 vCPUs (Intel Xeon), summing to 2.7 min.", "Together these used 2.2 vCPU-hours."]}}